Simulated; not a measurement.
{"material": "amorphous SiO₂/largely crystalline HfO₂ with an oxide layer of 50% Ca and 50% Na", "family": "dipole layers between amorphous silica and largely crystalline hafnia", "design": {"dopant": "Na", "codopant": "Ca", "share": 50}, "added_cations_1e14_per_cm2": {"Ca": 3.63, "Na": 3.63}, "method": "Learned potentials made this structure. NEP89 quenched the two films, and PET-MAD relaxed them, and then, with every mass set to 25 u, melted the middle of the stack at 5000 K, held it at 3200 K for 4.5 ps, cooled it to 1400 K in 9 ps and then to 100 K, and relaxed it. r²SCAN at 500 eV (PAW, Γ point, dipole correction) then relaxed it for up to 12 steps, towards 0.12 eV/Å. Atoms tagged 0 stayed where the potentials put them, and those tagged 2 moved as one body. The undoped stacks' and crystalline oxides' values were calculated beforehand in the DFT code, with the same PAW files. A threshold shift is the vacuum step of a blank, which is the same stack with a layer of HfO₂, less this stack's.", "check_against_measurements": "This method missed its check: for six elements, differences between mean shifts were 0.32 V off, where 0.25 was allowed and predicting no change gives 0.44. That supports a large change's direction, and not its size. The other quantities are unchecked. No measured shift was compared for Ca. No measured shift was compared for Na.", "limits": "There is no silicon channel, gate metal or fixed charge, and the layer was put at the interface by hand. The potentials have no explicit long-range electrostatics. PET-MAD's energies favour large dipoles more than r²SCAN's do, so it probably exaggerates differences between layers. The slab's free faces can set its gap. The melt's height is fixed by an assumed volume for each oxide, which the added thickness mostly repeats.", "note": "This is one small glass. Its step scatters from glass to glass by 0.6 to 1.2 V, depending on the layer, so only the mean of many is a prediction. A state's shares are as the DFT code divides it among the atoms, and another division would give other shares.", "zero_of_the_shifts": "The blank only adds HfO₂ to HfO₂, which should shift nothing, yet its vacuum step lies 0.26 ± 0.05 V from that of the stack with no layer, for an unknown cause. So the zero of these shifts is unsure by about that much, and those from the blank were mostly more negative than the measured ones.", "threshold_shift_of_all_cells_V": {"mean": -1.185, "standard_error": 0.087, "cells": 128, "mean_from_the_stack_with_no_layer": -0.92}, "r2SCAN": {"vacuum_step_hafnia_less_silica_eV": -0.211, "slab_gap_eV": 4.18, "highest_filled_state_shares": {"O": 0.96, "Si": 0.0, "Hf": 0.04, "Ca": 0.0, "Na": 0.0}, "lowest_empty_state_shares": {"O": 0.58, "Si": 0.05, "Hf": 0.25, "Ca": 0.08, "Na": 0.04}, "threshold_shift_V": -1.018, "largest_force_left_eV_per_angstrom": 0.12, "dopants": {"Ca": {"effective_coordination_number": 4.32, "oxygen_bond_angstrom": 2.35, "share_of_its_oxygens_on_Si": 0.17, "share_of_its_oxygens_on_Hf": 0.89}, "Na": {"effective_coordination_number": 4.42, "oxygen_bond_angstrom": 2.414, "share_of_its_oxygens_on_Si": 0.62, "share_of_its_oxygens_on_Hf": 0.62}}, "Si_O_Si_bridges": 43, "oxygens_on_one_Si": 10, "O_O_bonds": 0}, "structure_from_the_learned_potentials": {"cell_angstrom": [10.5, 10.5, 29.0], "elements": "O Si O O Si Si O O O O O Si O Si O Si O O Si O O O O Si Si O Si O Si O Si O O O Si Si O O Si O O O Si O Si O Si Si Si O O O Si Si O O O Si O O O O O O O Si O O O O O O O O O Hf Hf O O O O O O O O Hf O O O O O O O Hf O O O O O O Hf Hf O O O O Hf O Hf Hf O O O Hf Hf O O O O Hf O O O Hf O Hf O O O Hf Hf Hf O Hf O Hf O Hf Hf Hf Hf O O Hf Ca Na Na O Ca O O Ca Ca Na O Na O O", "tags": "10000011001001100010110110111100101010111001000100110000111000100000101021221112222212211222121221111221111112211112122111212222222222111122111111111111111111", "positions_angstrom": [[8.377, 9.342, 9.825], [5.124, 1.172, 6.453], [5.323, 3.706, 8.791], [8.865, 1.651, 6.156], [7.66, 2.62, 6.675], [10.136, 1.412, 7.126], [7.977, 1.064, 12.415], [3.58, 0.264, 10.847], [8.237, 4.099, 6.422], [4.528, 6.225, 8.797], [0.566, 7.735, 12.571], [8.641, 9.618, 8.283], [7.549, 8.554, 5.431], [3.689, 0.952, 12.357], [2.889, 0.263, 13.536], [0.167, 6.698, 8.817], [8.772, 8.165, 7.581], [3.753, 8.69, 9.258], [2.815, 9.955, 9.679], [9.89, 0.076, 8.004], [9.567, 1.49, 10.379], [5.3, 1.055, 12.779], [0.75, 8.021, 8.021], [0.363, 8.57, 11.238], [3.758, 6.316, 16.563], [2.434, 0.303, 8.317], [7.286, 8.586, 10.778], [8.016, 7.732, 11.895], [2.352, 3.438, 11.108], [3.287, 4.41, 10.2], [5.025, 7.752, 8.842], [9.002, 6.321, 5.613], [6.266, 1.842, 10.5], [10.246, 2.674, 8.155], [9.525, 0.931, 11.872], [6.013, 2.256, 8.988], [2.154, 6.309, 16.973], [3.163, 4.462, 7.394], [10.264, 2.858, 9.78], [1.352, 4.144, 12.206], [6.353, 9.778, 11.314], [3.552, 1.296, 6.073], [1.809, 5.321, 7.092], [3.286, 2.498, 12.02], [9.44, 5.14, 6.641], [1.423, 5.681, 8.644], [2.34, 0.419, 6.707], [0.475, 3.262, 13.309], [8.935, 7.883, 5.972], [7.305, 10.165, 7.558], [1.491, 9.34, 10.396], [0.068, 1.751, 12.811], [4.047, 4.688, 8.786], [1.264, 8.144, 6.472], [5.156, 1.198, 8.091], [0.493, 4.634, 6.371], [6.3, 7.659, 9.857], [6.507, 0.82, 11.748], [9.896, 9.815, 11.887], [9.471, 5.82, 8.118], [0.996, 1.225, 6.301], [10.416, 8.448, 5.568], [9.572, 4.162, 10.318], [2.024, 6.709, 6.225], [6.22, 2.295, 5.963], [6.49, 9.203, 6.51], [7.465, 2.416, 8.279], [5.609, 8.139, 7.366], [10.27, 7.337, 10.236], [2.268, 9.375, 6.185], [1.367, 2.65, 10.112], [5.518, 10.246, 5.776], [4.458, 5.044, 23.519], [0.381, 5.027, 19.812], [6.943, 10.293, 21.751], [8.418, 3.293, 23.138], [9.723, 6.851, 19.308], [5.781, 8.649, 19.813], [1.536, 3.075, 17.438], [1.693, 3.29, 21.752], [4.46, 8.542, 23.515], [6.94, 3.294, 21.755], [9.665, 3.302, 21.551], [4.461, 1.543, 23.516], [4.11, 7.392, 15.436], [5.828, 5.044, 22.046], [4.418, 10.295, 21.558], [3.762, 4.718, 15.993], [8.202, 8.095, 19.657], [1.693, 6.79, 21.754], [2.018, 1.538, 23.566], [9.713, 1.545, 23.504], [5.932, 3.385, 17.921], [0.579, 5.04, 22.037], [6.946, 7.807, 17.355], [7.272, 8.544, 23.566], [2.018, 5.038, 23.567], [0.649, 1.555, 19.914], [4.771, 1.923, 15.548], [10.037, 7.622, 17.523], [9.086, 8.353, 13.63], [0.582, 8.539, 22.035], [4.414, 6.795, 21.56], [5.864, 4.904, 19.99], [7.505, 2.917, 15.502], [1.255, 10.399, 17.352], [5.601, 3.626, 16.012], [3.149, 9.268, 19.134], [7.418, 9.385, 18.341], [0.583, 1.539, 22.034], [7.273, 1.542, 23.565], [8.696, 6.639, 14.428], [8.675, 10.392, 17.183], [10.255, 9.328, 16.65], [4.634, 3.235, 19.424], [2.018, 8.541, 23.566], [4.731, 6.402, 17.897], [6.942, 6.793, 21.756], [1.695, 10.29, 21.749], [1.499, 10.251, 19.32], [5.835, 10.47, 17.748], [1.407, 3.192, 14.641], [9.711, 5.045, 23.511], [1.45, 3.361, 19.373], [9.713, 8.542, 23.506], [8.419, 6.791, 23.139], [4.413, 3.298, 21.56], [9.666, 6.794, 21.55], [7.271, 5.043, 23.569], [3.164, 3.289, 23.144], [8.419, 10.291, 23.136], [5.83, 1.542, 22.044], [9.669, 10.294, 21.55], [3.165, 10.289, 23.142], [0.561, 8.56, 19.887], [8.507, 4.689, 15.106], [5.882, 1.626, 19.989], [6.406, 6.702, 19.037], [3.165, 6.789, 23.144], [5.831, 8.543, 22.044], [4.688, 10.453, 19.371], [3.072, 4.416, 19.397], [8.153, 5.622, 18.88], [1.451, 4.555, 16.215], [2.651, 1.332, 15.536], [10.032, 5.688, 11.935], [2.989, 6.843, 19.535], [0.059, 9.185, 14.773], [6.367, 7.483, 15.195], [10.02, 4.79, 16.362], [9.613, 4.083, 13.535], [6.808, 0.725, 15.475], [7.785, 3.534, 19.511], [7.725, 5.172, 9.602], [3.299, 1.566, 19.229], [2.309, 8.515, 14.051], [7.607, 9.297, 14.494], [6.565, 5.29, 15.331]]}, "structure_after_r2SCAN": {"cell_angstrom": [10.5, 10.5, 29.0], "elements": "O Si O O Si Si O O O O O Si O Si O Si O O Si O O O O Si Si O Si O Si O Si O O O Si Si O O Si O O O Si O Si O Si Si Si O O O Si Si O O O Si O O O O O O O Si O O O O O O O O O Hf Hf O O O O O O O O Hf O O O O O O O Hf O O O O O O Hf Hf O O O O Hf O Hf Hf O O O Hf Hf O O O O Hf O O O Hf O Hf O O O Hf Hf Hf O Hf O Hf O Hf Hf Hf Hf O O Hf Ca Na Na O Ca O O Ca Ca Na O Na O O", "tags": "10000011001001100010110110111100101010111001000100110000111000100000101021221112222212211222121221111221111112211112122111212222222222111122111111111111111111", "positions_angstrom": [[8.382, 9.35, 9.823], [5.124, 1.172, 6.453], [5.323, 3.706, 8.791], [8.865, 1.651, 6.156], [7.66, 2.62, 6.675], [10.136, 1.412, 7.126], [7.975, 1.074, 12.4], [3.564, 0.277, 10.85], [8.237, 4.099, 6.422], [4.528, 6.225, 8.797], [0.557, 7.739, 12.591], [8.641, 9.618, 8.283], [7.549, 8.554, 5.431], [3.677, 0.964, 12.364], [2.871, 0.293, 13.55], [0.167, 6.698, 8.817], [8.772, 8.165, 7.581], [3.753, 8.69, 9.258], [2.807, 9.952, 9.686], [9.89, 0.076, 8.004], [9.587, 1.496, 10.384], [5.289, 1.055, 12.772], [0.75, 8.021, 8.021], [0.357, 8.574, 11.26], [3.687, 6.354, 16.648], [2.434, 0.303, 8.317], [7.286, 8.596, 10.773], [8.02, 7.748, 11.887], [2.349, 3.447, 11.121], [3.285, 4.418, 10.202], [5.025, 7.752, 8.842], [9.002, 6.321, 5.613], [6.262, 1.848, 10.5], [10.246, 2.674, 8.155], [9.529, 0.943, 11.881], [6.013, 2.256, 8.988], [2.077, 6.347, 17.033], [3.163, 4.462, 7.394], [10.284, 2.858, 9.781], [1.34, 4.139, 12.217], [6.344, 9.792, 11.289], [3.552, 1.296, 6.073], [1.809, 5.321, 7.092], [3.298, 2.516, 12.024], [9.44, 5.14, 6.641], [1.423, 5.681, 8.644], [2.34, 0.419, 6.707], [0.451, 3.283, 13.338], [8.935, 7.883, 5.972], [7.305, 10.165, 7.558], [1.486, 9.331, 10.401], [0.058, 1.766, 12.832], [4.047, 4.688, 8.786], [1.264, 8.144, 6.472], [5.156, 1.198, 8.091], [0.493, 4.634, 6.371], [6.298, 7.671, 9.853], [6.501, 0.824, 11.751], [9.898, 9.831, 11.897], [9.471, 5.82, 8.118], [0.996, 1.225, 6.301], [10.416, 8.448, 5.568], [9.603, 4.173, 10.306], [2.024, 6.709, 6.225], [6.22, 2.295, 5.963], [6.49, 9.203, 6.51], [7.465, 2.416, 8.279], [5.609, 8.139, 7.366], [10.28, 7.339, 10.238], [2.268, 9.375, 6.185], [1.386, 2.651, 10.109], [5.518, 10.246, 5.776], [4.395, 5.155, 23.619], [0.314, 5.134, 19.9], [6.879, 10.403, 21.852], [8.354, 3.404, 23.238], [9.655, 6.955, 19.415], [5.718, 8.756, 19.892], [1.428, 3.167, 17.53], [1.629, 3.4, 21.853], [4.397, 8.652, 23.616], [6.876, 3.405, 21.856], [9.602, 3.412, 21.651], [4.397, 1.654, 23.616], [4.038, 7.418, 15.502], [5.764, 5.155, 22.146], [4.354, 10.406, 21.659], [3.707, 4.755, 16.078], [8.117, 8.182, 19.743], [1.629, 6.9, 21.855], [1.955, 1.648, 23.666], [9.649, 1.656, 23.605], [5.86, 3.475, 17.981], [0.516, 5.151, 22.138], [6.851, 7.876, 17.434], [7.209, 8.655, 23.667], [1.954, 5.148, 23.668], [0.596, 1.658, 20.013], [4.731, 1.967, 15.573], [9.961, 7.719, 17.615], [9.027, 8.377, 13.67], [0.519, 8.65, 22.136], [4.351, 6.906, 21.66], [5.807, 4.995, 20.083], [7.455, 2.95, 15.543], [1.167, 10.465, 17.429], [5.55, 3.672, 16.067], [3.083, 9.384, 19.251], [7.342, 9.449, 18.406], [0.519, 1.65, 22.135], [7.21, 1.653, 23.666], [8.639, 6.656, 14.428], [8.573, 10.435, 17.188], [10.183, 9.396, 16.705], [4.577, 3.341, 19.51], [1.955, 8.652, 23.666], [4.645, 6.463, 17.983], [6.878, 6.903, 21.856], [1.632, 10.401, 21.85], [1.426, 10.352, 19.409], [5.771, 10.561, 17.831], [1.369, 3.226, 14.677], [9.648, 5.156, 23.612], [1.389, 3.466, 19.472], [9.649, 8.652, 23.607], [8.355, 6.902, 23.24], [4.349, 3.409, 21.661], [9.602, 6.905, 21.651], [7.207, 5.153, 23.669], [3.1, 3.4, 23.245], [8.355, 10.402, 23.236], [5.766, 1.653, 22.145], [9.605, 10.404, 21.651], [3.102, 10.4, 23.242], [0.491, 8.666, 19.978], [8.447, 4.711, 15.116], [5.829, 1.738, 20.086], [6.335, 6.79, 19.144], [3.101, 6.9, 23.245], [5.767, 8.654, 22.144], [4.632, 10.562, 19.469], [3.009, 4.515, 19.495], [8.087, 5.725, 18.985], [1.382, 4.602, 16.267], [2.626, 1.368, 15.578], [10.011, 5.703, 11.959], [2.889, 6.947, 19.619], [0.001, 9.174, 14.829], [6.297, 7.516, 15.277], [9.951, 4.854, 16.36], [9.58, 4.094, 13.542], [6.766, 0.759, 15.586], [7.743, 3.636, 19.632], [7.736, 5.142, 9.635], [3.252, 1.678, 19.304], [2.255, 8.52, 14.128], [7.545, 9.324, 14.495], [6.514, 5.327, 15.366]]}, "run_times": ["melt and quench of 2 cells with the learned potential PET-MAD, 64 runs (158 atoms): 2,185 to 5,118 s each on 4 vCPUs (AMD EPYC, Intel Xeon).", "r²SCAN relaxation, 128 runs (158 atoms): 114 to 1,376 s each on 16 vCPUs (AMD EPYC, Intel Xeon).", "HSE06 single point, 4 runs (158 atoms): 381 to 628 s each on 16 vCPUs (AMD EPYC)."]}